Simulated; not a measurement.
{"formula": "Hf", "space_group": "P6_3/mmc", "property": "relaxed structure and ground state", "method": {"name": "r²SCAN+rVV10", "program": "dft", "spin_orbit_shift_from": {"band gap": "r²SCAN+rVV10+SOC"}, "in_general": "The crystal is relaxed with density functional theory in a plane-wave PAW code, using r²SCAN+rVV10, with spin. That is r²SCAN, a meta-GGA functional, with the nonlocal rVV10 term for dispersion forces. DFT starts from a learned potential's guess (PET-MAD or PET-OMat) where that lies near the starting structure, and from the starting structure too where the guess goes far. A few collinear magnetic orders are tried wherever a moment survives, and the relaxation keeps the starting symmetry unless such an order lowers it. All this is at 0 K, for perfectly ordered crystals, without zero-point energy, spin–orbit coupling or a Hubbard U."}, "structure": {"cell": {"a": 3.186, "c": 5.028}, "sites": [["Hf", "2c", "1/3", "2/3", 0.25]], "relaxed_in": "r²SCAN+rVV10", "starting_structure": "a measured one from the Crystallography Open Database", "before_relaxation": {"space_group": "P6_3/mmc", "cell": {"a": 3.196, "c": 5.051}, "sites": [["Hf", "2c", "1/3", "2/3", 0.25]]}}, "values": {"volume_Å3_per_atom": 22.09, "density_g_per_cm3": 13.42, "formation_energy_eV_per_atom": 0.0, "cohesive_energy_eV_per_atom": 6.69, "band_gap_eV": 0.0, "formation_energy_with_spin_orbit_eV_per_atom": 0.0, "band_gap_with_spin_orbit_eV": 0.0, "magnetic_order": "none"}, "measured": ["Measured at an unlisted temperature: a = 3.196 Å and c = 5.051 Å (Russell, Journal of Applied Physics 24, 232, 1953; COD 1539076). The relaxed volume is 1.1% smaller."], "notes_on_the_results": {"notes": ["Relaxed Hf: space group P6_3/mmc, 2 atoms in the primitive cell, 22.09 Å³ per atom, 13.42 g/cm³", "Neighbours: Hf has 12 Hf (6 at 3.11 and 6 at 3.19 Å) [anticuboctahedron].", "Formation energy: 0.000 eV per atom, from hcp Hf (space group P6_3/mmc).", "Magnetism: no moments. No lower state came from starting with parallel spins.", "Band gap (r²SCAN+rVV10): none, so it is a metal. The density of states at the Fermi level, averaged over about 0.1 eV, is 0.62 per eV per atom.", "In r²SCAN+rVV10 it is a metal with spin–orbit coupling and without it. The coupling raises the density of states at the Fermi level by 0.02 per eV per atom, to 0.64.", "In r²SCAN+rVV10 the coupling hardly changes the formation energy."]}, "run_times": {"this_calculation": ["r²SCAN+rVV10 single point, 3 runs (2 atoms): from 3 s (1,521 k-points, light settings) to 14 s (1,521 k-points, spin-polarised, light settings) on 4 vCPUs (AMD EPYC), summing to 21 s.", "r²SCAN+rVV10 relaxation (2 atoms, 2,560 k-points, 5 steps): 25 s on 4 vCPUs (AMD EPYC).", "r²SCAN+rVV10 relaxation (2 atoms, 5,733 k-points, 4 steps): 7 s on 16 vCPUs (AMD EPYC).", "r²SCAN+rVV10 single point with band energies (2 atoms, 1,152 k-points, bands at 356 k-points): 6 s on 4 vCPUs (AMD EPYC).", "r²SCAN+rVV10 single point with density of states (2 atoms, 3,888 k-points): 10 s on 4 vCPUs (AMD EPYC).", "r²SCAN+rVV10+SOC single point with density of states (2 atoms, 3,888 k-points): 25 s on 16 vCPUs (Intel Xeon).", "Together these used 13 vCPU-minutes."]}}